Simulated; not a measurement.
{"formula": "SrAmO4", "space_group": "Pbcm", "property": "electric field gradients and quadrupole couplings", "method": {"name": "r²SCAN", "program": "dft", "known_error": "In our tests on 74 crystals, none a known magnet or with a U, 83 quadrupole couplings lay typically 10% from the measured ones, but small ones can be far off, and in four salts with nearly degenerate d orbitals Fe's Mössbauer splittings were mostly 1.6 to 3 times too large."}, "notes": ["The gradients are for atoms at rest. Vzz is the tensor's principal value of largest size. A coupling is the size of eQVzz/h, for the isotope's tabulated quadrupole moment Q (Stone, IAEA, INDC(NDS)-0833, 2021). A site's number counts its element's sites in the structure's order.", "Spin–orbit coupling is left out, which can move the gradients at and beside Am. In our tests it moved some heavy elements' by next to nothing, and Bi's in Bi₂Se₃ by over half.", "The gradients are those of the magnetic state, whose order, uneven filling of the orbitals or slight distortion can give a site a gradient or an asymmetry that the structure's symmetry forbids. Where it makes a site's atoms differ, the largest is given. An NQR line leaves out the hyperfine field of that order, which would split it.", "The remaining notes are on the crystal's structure and ground state.", "Nearly all the compounds of Am from which the hull is built are copies of like elements' compounds, so a missing competing phase is likelier than usual.", "A partly filled 5f shell has several states in r²SCAN, and a calculation can end in one that is up to 0.1 eV per atom above the lowest, with another gap and another ranking of the magnetic orders. In our tests against measurement, r²SCAN bound trivalent americium too weakly, by about 0.8 eV for each Am atom, and tetravalent by 0.4. So it can make americium divalent where it really isn't.", "r²SCAN puts the filled 5f levels of americium too high and the empty ones too low, so the real gap may be much wider than r²SCAN's, as it was by 1.5 to 2 eV in our tests of three dioxides.", "r²SCAN can choose the wrong magnetic order, or give one to a crystal that really has none."], "caution": "Some of these results are doubtful; see the notes after them.", "structure": {"cell": {"a": 5.375, "b": 8.003, "c": 8.103}, "sites": [["Sr", "4d", 0.4661, 0.2019, 0.25], ["Am", "4a", 0, 0, 0], ["O", "4c", 0.172, 0.25, 0], ["O", "4d", 0.1369, 0.5432, 0.25], ["O", "8e", 0.3018, 0.5766, 0.579]], "relaxed_in": "r²SCAN", "starting_structure": "a guess, made by putting other elements into another crystal's structure, with its cell estimated from like compounds, by learned potentials and a fit to DFT's volumes"}, "values": {"sites": {"Sr": {"Vzz_1e21_V_per_m2": 2.39, "asymmetry": 0.78, "isotope": "87Sr", "quadrupole_coupling_size_MHz": 17.6, "highest_NQR_line_MHz": 2.78}, "Am": {"Vzz_1e21_V_per_m2": null}, "O1": {"Vzz_1e21_V_per_m2": 3.1, "asymmetry": 0.03, "Vzz_axis": "at 26° to its shortest bond (to Am)", "isotope": "17O", "quadrupole_coupling_size_MHz": 1.92, "highest_NQR_line_MHz": 0.575}, "O2": {"Vzz_1e21_V_per_m2": -4.06, "asymmetry": 0.82, "Vzz_axis": "at 69° to its shortest bond (to Am)", "isotope": "17O", "quadrupole_coupling_size_MHz": 2.51, "highest_NQR_line_MHz": 0.685}, "O3": {"Vzz_1e21_V_per_m2": 5.46, "asymmetry": 0.3, "Vzz_axis": "towards a neighbouring Am", "isotope": "17O", "quadrupole_coupling_size_MHz": 3.38, "highest_NQR_line_MHz": 0.996}}}, "ground_state": {"method": "r²SCAN", "program": "dft", "energy_above_hull_meV_per_atom": 26, "magnetic_order": "ferromagnetic"}, "notes_on_the_results": {"notes": ["In 10²¹ V/m², Vzz comes out as +106 (asymmetry 0.34) at Am. That isn't given as a value, since the f shell may be partly filled, and this calculation can't be relied on for which of its orbitals are filled.", "By Löwdin's projections, O1's p orbital along the axis of Vzz holds 1.53 electrons, and the two across it 1.64 each on average; O2's p orbital along the axis of Vzz holds 1.67 electrons, and the two across it 1.56 each on average; O3's p orbital along the axis of Vzz holds 1.42 electrons, and the two across it 1.58 each on average. These counts move charge from anions to cations, so they compare only between sites with like neighbours, and to about 0.03 electron. In our tests an imbalance of under 0.2 electron followed the gradient poorly.", "Where the asymmetry is near 1, Vzz's sign and axis say little.", "The remaining notes are on the crystal's structure and ground state.", "The ground state's moments on americium are the spins alone, without the orbital moments that spin–orbit coupling brings. The real moments on americium, and their order, may be quite different, or they may vanish."]}, "run_times": {"this_property": ["r²SCAN single point with electric field gradients (24 atoms, 128 k-points, spin-polarised): 53 s on 16 vCPUs (Intel Xeon).", "r²SCAN single point (24 atoms, 128 k-points, spin-polarised): 40 s on 16 vCPUs (AMD EPYC).", "Together these used 25 vCPU-minutes."]}}